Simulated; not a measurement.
{"formula": "Sm3WO6(BO3)", "space_group": "P6_3", "property": "relaxed structure and formation energy", "method": {"name": "r²SCAN", "program": "our DFT code", "known_error": "On compounds of trivalent lanthanides with 4f in the core in our tests, it missed measured volumes by 1.5% and five formation enthalpies by 0.1 eV per atom on average. Its competing phases and elements may have used any of our builds. Put on one zero, their energies agreed within 0.13 meV per atom in nine of ten, but about one magnetic run in fifty ended in another state."}, "notes": ["A learned potential took the relaxation's first steps, and DFT finished it. No distortion of lower symmetry was looked for, except any that an order of spins or orbitals brings, so the crystal may be unstable against one.", "The values with spin–orbit coupling rest on a further run, with no atom moved. All the others leave it out. In our tests on six compounds, our DFT code and VASP differed by 0.01 eV per atom on average in the coupling's effect on the formation energy.", "The hull is built from a list of measured and predicted phases of these elements, in the same method. Most of those were relaxed by a learned potential and then loosely by DFT, which in a few left the potential's cell as it was.", "A label such as O1 counts that element's sites, in the structure's order.", "Our list of phases has no other structure of this formula, so none was compared.", "Sm is calculated as trivalent, with its 4f electrons held in the core, so their moment and levels are left out. Its PAW file is pslibrary's, regenerated with an added f projector that was set by agreement with VASP.", "Holding 4f in the core leaves false steps in formation energy from one lanthanide to the next. In our tests against measurement, and relative to La₂O₃, the sesquioxides in plain r²SCAN are bound too weakly by 0.4 eV for each Pr, 0.25 for Nd and 0.1 for Sm, and too strongly by up to 0.1 for Tb to Er and 0.2 for Tm. Gd's and Lu's, with 4f in the valence, are 0.15 and 0.2 too weak on that scale. The steps are smaller in alloys. The energy above the hull mostly cancels these steps. A frozen 4f shell overstates the lanthanides' contraction. In our r²SCAN tests against measured cells, insulators' volumes were typically 2% too large with Pr or Nd and 1 to 2% too small with Dy to Tm, against 0.5% too large with Y, La or Lu. Sm's empty 4f level may really lie below the conduction band, and narrow the gap.", "The gap in r²SCAN is usually too narrow, unless a real 4f level lies inside it.", "Its values with spin–orbit coupling are our DFT code's without it, plus the changes that VASP finds in r²SCAN, since our DFT code can't add it with our PAW files that hold 4f electrons in the core."], "structure": {"cell": {"a": 8.602, "c": 5.457}, "sites": [["Sm", "6c", 0.0838, 0.3584, 0], ["W", "2b", "1/3", "2/3", 0.4583], ["B", "2a", 0, 0, 0.3409], ["O", "6c", 0.048, 0.1778, 0.3496], ["O", "6c", 0.1366, 0.6204, 0.229], ["O", "6c", 0.1992, 0.73, 0.6631]], "relaxed_in": "r²SCAN", "before_relaxation": {"source": "a calculated one from the Materials Project", "space_group": "P6_3", "cell": {"a": 8.709, "c": 5.521}, "sites": [["Sm", "6c", 0.0804, 0.3561, 0], ["W", "2b", "1/3", "2/3", 0.4564], ["B", "2a", 0, 0, 0.3342], ["O", "6c", 0.0502, 0.1776, 0.3428], ["O", "6c", 0.1335, 0.6153, 0.2295], ["O", "6c", 0.2039, 0.7391, 0.6618]]}}, "values": {"formation_energy_eV_per_atom": -3.309, "energy_above_hull_meV_per_atom": 0, "band_gap_eV": 3.81, "gap_is_direct": false, "least_direct_gap_eV": 3.85, "density_g_per_cm3": 7.5, "volume_Å3_per_atom": 12.49, "magnetic_order_without_4f_moments": "none", "formation_energy_with_spin_orbit_eV_per_atom": -3.294, "band_gap_with_spin_orbit_eV": 3.76, "least_direct_gap_with_spin_orbit_eV": 3.78, "dimensions_of_bonding": 3, "is_polar": true, "nearest_neighbours_Å": {"B–O": 1.37, "W–O": 1.87, "Sm–O": 2.31}, "neighbours": {"Sm": "8 O at 2.31 to 2.61 Å [1 more O at 3.38 Å]", "W": "6 O (3 at 1.87 and 3 at 1.98 Å)", "B": "3 O at 1.37 Å", "O1": "1 B at 1.37 Å and 3 Sm (1 at 2.38, 1 at 2.50 and 1 at 2.61 Å)", "O2": "1 W at 1.98 Å and 3 Sm (1 at 2.41, 1 at 2.48 and 1 at 2.54 Å)", "O3": "1 W at 1.87 Å and 2 Sm at 2.31 and 2.33 Å"}, "shortest_distances_of_other_pairs_Å": {"Sm–W": 3.49, "Sm–Sm": 3.9}, "lowest_mixture_of_other_formulas": [{"formula": "Sm2WO6", "space_group": "C2/c", "share_of_atoms": 0.643, "formation_energy_eV_per_atom": -3.271, "structure_is_from": "the Materials Project"}, {"formula": "SmBO3", "space_group": "C2/c", "share_of_atoms": 0.357, "formation_energy_eV_per_atom": -3.336, "structure_is_by_analogy": true}], "energy_above_that_mixture_meV_per_atom": -15}, "notes_on_the_results": {"notes": ["Through its 8 O, Sm shares edges with 4 Sm, 2 W and 1 B, and corners with 6 Sm, 1 W and 1 B. Through its 6 O, W shares edges with 6 Sm, and corners with 3 Sm. Through its 3 O, B shares edges with 3 Sm, and corners with 3 Sm.", "The formation energy is relative to rhombohedral Sm, bcc W, α-rhombohedral B and O₂ molecules.", "The relaxed crystal is itself among the listed phases, one from the Materials Project, and the Materials Project or the COD lists a sample in its space group.", "No moments survive from a start with parallel spins.", "The band gap is indirect, from M to Γ. The least direct gap lies at a point near k = (0, 0, 0.04). Here k is in the reciprocal axes of the conventional cell.", "In VASP's r²SCAN, the gap with spin–orbit coupling is 3.76 eV, against 3.82 eV without it."]}, "run_times": {"relaxation_and_ground_state": ["The learned potential PET-OMat, first guess at the structure, which DFT may not use (28 atoms): 7 s on 4 vCPUs (AMD EPYC).", "Our DFT code, r²SCAN single point (28 atoms, 45 k-points, spin-polarised): 29 s on 4 vCPUs (AMD EPYC).", "Our DFT code, r²SCAN single point (28 atoms, 175 k-points): 15 s on 16 vCPUs (AMD EPYC).", "Our DFT code, r²SCAN relaxation (28 atoms, 45 k-points, 7 steps): 17 s on 16 vCPUs (AMD EPYC).", "Our DFT code, r²SCAN single point with band energies, 2 runs (28 atoms, 45 k-points): 18 s (bands at 24 k-points) and 23 s (bands at 53 k-points) on 16 vCPUs (AMD EPYC).", "Our DFT code, r²SCAN single point with band energies (28 atoms, 45 k-points, bands at 6 k-points): 28 s on 4 vCPUs (AMD EPYC)."]}}